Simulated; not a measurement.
{"formula": "V2AuC", "space_group": "P6_3/mmc", "property": "relaxed structure and formation energy", "method": {"name": "r²SCAN", "program": "our DFT code", "known_error": "On alloys and other crystals with few anions or none in our tests, it missed measured formation enthalpies by 0.05 eV per atom and volumes by 1.5% on average. Its competing phases and elements may have used any of our builds. Put on one zero, their energies agreed within 0.13 meV per atom in nine of ten, but about one magnetic run in fifty ended in another state."}, "notes": ["A learned potential took the relaxation's first steps, and DFT finished it. No distortion of lower symmetry was looked for, except any that an order of spins or orbitals brings, so the crystal may be unstable against one.", "The values with spin–orbit coupling rest on a further run, with no atom moved. All the others leave it out. In our tests on six compounds, our DFT code and VASP differed by 0.01 eV per atom on average in the coupling's effect on the formation energy.", "The hull is built from a list of measured and predicted phases of these elements, in the same method. Most of those were relaxed by a learned potential and then loosely by DFT, which in a few left the potential's cell as it was.", "In our tests the cohesive energies of 22 transition metals missed by 0.4 eV per atom on average, and a compound carries its elements' errors in proportion.", "The states at the Fermi level are averaged over about 0.1 eV.", "The formation energy is relative to bcc V, fcc Au and graphite."], "structure": {"cell": {"a": 2.935, "c": 13.252}, "sites": [["V", "4f", "1/3", "2/3", 0.5804], ["Au", "2c", "1/3", "2/3", 0.25], ["C", "2a", 0, 0, 0]], "relaxed_in": "r²SCAN", "before_relaxation": {"source": "a calculated one, made by putting other elements into a structure from the Materials Project or the Crystallography Open Database and relaxing it with the learned potential PET-OMat", "space_group": "P6_3/mmc", "cell": {"a": 2.959, "c": 13.274}, "sites": [["V", "4f", "1/3", "2/3", 0.5808], ["Au", "2c", "1/3", "2/3", 0.25], ["C", "2a", 0, 0, 0]]}}, "values": {"formation_energy_eV_per_atom": -0.444, "energy_above_hull_meV_per_atom": 8, "cohesive_energy_eV_per_atom": 5.54, "band_gap_eV": 0.0, "states_at_fermi_level_per_eV_per_atom": 0.51, "unenhanced_sommerfeld_coefficient_mJ_per_K2_per_mol_of_atoms": 1.21, "density_g_per_cm3": 10.44, "volume_Å3_per_atom": 12.36, "magnetic_order": "none", "formation_energy_with_spin_orbit_eV_per_atom": -0.459, "band_gap_with_spin_orbit_eV": 0.0, "states_at_fermi_level_with_spin_orbit_per_eV_per_atom": 0.51, "dimensions_of_bonding": 3, "is_polar": false, "nearest_neighbours_Å": {"V–C": 2.0, "V–Au": 2.82}, "neighbours": {"V": "3 C at 2.00 Å, 9 V (3 at 2.72 and 6 at 2.94 Å) and 3 Au at 2.82 Å", "Au": "6 V at 2.82 Å and 6 Au at 2.94 Å [anticuboctahedron]", "C": "6 V at 2.00 Å [CV₆ octahedron, angles 86 to 94°]"}, "lowest_mixture_of_other_formulas": [{"formula": "VAu2", "space_group": "Immm", "share_of_atoms": 0.375, "formation_energy_eV_per_atom": -0.168, "structure_is_from": "the Materials Project"}, {"formula": "V6C5", "space_group": "P3_112", "share_of_atoms": 0.344, "formation_energy_eV_per_atom": -0.662, "structure_is_from": "the Materials Project"}, {"formula": "V2C", "space_group": "Pnma", "share_of_atoms": 0.281, "formation_energy_eV_per_atom": -0.572, "structure_is_by_analogy": true}], "energy_above_that_mixture_meV_per_atom": 8}, "notes_on_the_results": {"notes": ["Through its 3 C, V shares edges with 3 V, and corners with 9 V (V–C–V 94 to 180°). That count leaves out Au.", "The V₂C in the mixture lies 9 meV per atom below a measured form, which is in space group Pbcn (COD 1533881).", "Another structure of this formula, one from Alexandria in space group R-3m, lies 9 meV per atom above the crystal.", "No lower state came from starting with parallel or opposed spins."]}, "run_times": {"relaxation_and_ground_state": ["Our DFT code, r²SCAN single point, 11 runs: from 7 s (8 atoms, 128 k-points, spin-polarised) to 74 s (16 atoms, 216 k-points, spin-polarised, light settings) on 4 vCPUs, summing to 3.3 min.", "Our DFT code, r²SCAN relaxation (8 atoms, 507 k-points, 6 steps): 10 s on 4 vCPUs (Intel Xeon 6975P-C).", "Our DFT code, r²SCAN single point with band energies (8 atoms, 507 k-points, bands at 174 k-points): 10 s on 4 vCPUs (AMD EPYC 9R45).", "Our DFT code, r²SCAN single point with density of states (8 atoms, 300 k-points, 2,400-point k-mesh for the density of states): 7 s on 4 vCPUs (AMD EPYC 9R45).", "Our DFT code, r²SCAN+SOC single point with density of states (8 atoms, 300 k-points, 2,400-point k-mesh for the density of states): 27 s on 4 vCPUs (AMD EPYC 9R45).", "Together these used 17 vCPU-minutes."]}}